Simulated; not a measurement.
{"formula": "CaYMg6", "space_group": "Amm2", "property": "electric field gradients and quadrupole couplings", "method": {"name": "r²SCAN", "program": "dft", "known_error": "In our tests on 74 crystals, 83 quadrupole couplings of various elements lay typically 10% from the measured ones, and within 25% four times in five, though small ones can be far off."}, "notes": ["The gradients are for atoms at rest. Vzz is the tensor's principal value of largest size. A coupling is the size of eQVzz/h, for the isotope's tabulated quadrupole moment Q (Stone, IAEA, INDC(NDS)-0833, 2021). A site's number counts its element's sites in the structure's order."], "caution": "Some of these results are doubtful; see the notes after them.", "structure": {"cell": {"a": 5.214, "b": 6.88, "c": 11.563}, "sites": [["Ca", "2a", 0, 0, 0], ["Y", "2b", 0.5, 0, 0.317], ["Mg", "2a", 0, 0, 0.493], ["Mg", "2b", 0.5, 0, 0.8178], ["Mg", "4d", 0, 0.2368, 0.7435], ["Mg", "4e", 0.5, 0.2302, 0.5748]], "relaxed_in": "r²SCAN", "starting_structure": "a calculated one from the Materials Project"}, "values": {"sites": {"Ca": {"Vzz_1e21_V_per_m2": -0.64, "asymmetry": 0.9, "isotope": "43Ca", "quadrupole_coupling_size_MHz": 0.633, "highest_NQR_line_MHz": 0.124}, "Y": {"Vzz_1e21_V_per_m2": 4.19, "asymmetry": 0.24}, "Mg1": {"Vzz_1e21_V_per_m2": -0.52, "asymmetry": 0.64, "Vzz_axis": "along a", "isotope": "25Mg", "quadrupole_coupling_size_MHz": 2.51, "highest_NQR_line_MHz": 0.706}, "Mg2": {"Vzz_1e21_V_per_m2": -1.08, "asymmetry": 0.7, "Vzz_axis": "along b (towards a neighbouring Y)", "isotope": "25Mg", "quadrupole_coupling_size_MHz": 5.2, "highest_NQR_line_MHz": 1.45}, "Mg3": {"Vzz_1e21_V_per_m2": 0.39, "asymmetry": 0.97, "isotope": "25Mg", "quadrupole_coupling_size_MHz": 1.87, "highest_NQR_line_MHz": 0.497}, "Mg4": {"Vzz_1e21_V_per_m2": -1.16, "asymmetry": 0.45, "Vzz_axis": "towards a neighbouring Y", "isotope": "25Mg", "quadrupole_coupling_size_MHz": 5.58, "highest_NQR_line_MHz": 1.61}}}, "ground_state": {"method": "r²SCAN", "program": "dft", "energy_above_hull_meV_per_atom": 38, "magnetic_order": "none"}, "notes_on_the_results": {"notes": ["At Ca and Y, a coarser mesh of k-points may change the gradient by up to a quarter, or by 0.04 × 10²¹ V/m² where it is small.", "Where the asymmetry is near 1, Vzz's sign and axis say little.", "The remaining notes are on the crystal's structure and ground state.", "Learned potentials relaxed some other structures of this formula and put them higher, and DFT didn't calculate them, so one may still be lower."]}, "run_times": {"this_property": ["r²SCAN single point with electric field gradients, 2 runs (8 atoms): 13 s (864 k-points) and 18 s (1,920 k-points) on 16 vCPUs (AMD EPYC)."]}}